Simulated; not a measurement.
{"formula": "RbNdMo2O8", "space_group": "Pbcn", "property": "point defect", "of": {"defect": "Nd on Rb's site"}, "method": {"name": "HSE06 supercell at one k-point, with the atoms held where r²SCAN left them after a search in PBEsol, and corrected for its size, with the 4f electrons of Nd held in the core, as many as Nd³⁺ has", "program": "VASP 6.6.1, with our DFT code for the band gap and the permittivities, and pydefect 0.10.1 for the correction", "known_error": "This sort of defect wasn't checked systematically, but donors' levels deeper than 0.1 eV were 0.3 eV from measured ones on average, and anion vacancies' 0.5 eV; any level at which the 4f shell of Nd gains or loses an electron is missing, and so is any charge that needs one."}, "notes": ["The remaining notes are on the crystal's structure and ground state.", "Nd is calculated as trivalent, with its 4f electrons held in the core, so their moment and levels are left out. Its PAW file is pslibrary's, regenerated with an added f projector that was set by agreement with VASP.", "The gap in r²SCAN is usually too narrow, but the 4f levels that are left out, above all Pr's and Tb's, can really lie inside a wide gap, and make the real one narrower still."], "caution": "Some of these results are doubtful; see the notes after them.", "structure": {"cell": {"a": 5.184, "b": 19.056, "c": 8.261}, "sites": [["Rb", "4c", 0, 0.2299, 0.25], ["Nd", "4c", 0, 0.9933, 0.25], ["Mo", "8d", 0.0197, 0.3995, 0.5158], ["O", "8d", 0.1034, 0.3156, 0.9748], ["O", "8d", 0.2348, 0.4091, 0.683], ["O", "8d", 0.2205, 0.4015, 0.3431], ["O", "8d", 0.2452, 0.4629, 0.0011]], "relaxed_in": "r²SCAN", "starting_structure": "a measured one from the Crystallography Open Database"}, "values": {"stable_charges": null, "transition_levels": null}, "ground_state": {"method": "r²SCAN", "program": "our DFT code", "energy_above_hull_meV_per_atom": 0, "magnetic_order_without_4f_moments": "none"}, "notes_on_the_results": {"notes": ["Charges from +2 to −4 were calculated, in a supercell of 96 atoms whose images lie 9.8 Å apart. There, at one mean-value k-point, away from Γ, VASP relaxed 33 defect structures with PBEsol, and then, with r²SCAN, the best at each charge that the defect held. A relaxation stops, often at its first step in the second functional, once it is predicted to gain under 4 meV more in the first or 8 meV in the second, and that gain is counted. One that runs out of steps may have up to 50 meV left. The size correction (after Kumagai and Oba) uses a static permittivity taken as 6.3 to 10.4 by axis. In our DFT code's perturbation theory with r²SCAN a polar vibration is too near zero in frequency to fix the permittivity, and that vibration is taken as real and very soft.", "VASP then ran HSE06 on six of the defect's structures and on the perfect cell, with the atoms held. Those are the states that were stable in r²SCAN or might become so, and the hybrid hasn't tested any other charge. The valence-band top is the perfect cell's highest level, moved by r²SCAN's step from its k-point to the true top, and the gap of 5.1 eV is HSE06's by our DFT code. The 4f electrons of Nd are held in the core, so any band edge, level or trapping that they would bring is left out.", "Its levels in HSE06 aren't settled, since not every run finished soundly.", "Counting from the valence-band top, the study from r²SCAN's energies, in the same gap, has (+2/+1) at 4.28 eV; (+1/−1) at 4.48 eV; (−1/−3) at 4.96 eV. Not all of that study's levels are settled.", "These further numbers aren't settled. By HSE06's own states, at +2, −1 and −3, (+2/−3) lies 0.65 eV below the conduction-band bottom."]}, "run_times": {"this_property": ["Our DFT code, r²SCAN single point (48 atoms, 12 k-points): 31 s on 4 vCPUs (AMD EPYC).", "Our DFT code, HSE06 single point with band energies (48 atoms, 8 k-points, bands at 1 k-point): 2.8 min on 32 vCPUs (AMD EPYC).", "Our DFT code, r²SCAN single point with band energies (48 atoms, 24 k-points, bands at 4 k-points): 17 s on 16 vCPUs (AMD EPYC).", "Our DFT code, r²SCAN DFPT Γ-point phonons, permittivity and Born charges with their ground state (48 atoms, 12 k-points): 29 min on 16 vCPUs (AMD EPYC).", "pydefect, finite-size charge corrections, 36 runs: 2 to 4 s each on 4 vCPUs, summing to 1.7 min.", "Its runs, timed or not, include those on the perfect crystal, and the semilocal search for the defect's structures."]}}